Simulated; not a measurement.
{"formula": "Ba3MgSb2O9", "space_group": "P6_3/mmc", "property": "effective masses", "method": {"name": "r²SCAN without spin–orbit coupling or phonons, as the bare bands' conductivity masses, averaged over each edge's carriers at 300 K", "program": "The DFT code and BoltzTraP2 26.3.1", "known_error": "In our tests against HSE06 with spin–orbit coupling, r²SCAN's mean masses were 8% off for the electrons of 12 semiconductors and 13% off for the holes of nine, which were mostly too light."}, "notes": ["A carrier's mass is the harmonic mean over directions.", "The distance to the next band is the least at one k-point, among the states within 0.1 eV of the edge.", "The remaining notes are on the crystal's structure and ground state.", "The gap in r²SCAN is typically 20 to 30% too narrow, by our tests."], "values": {"electron_mass_mₑ": 0.42, "electron_masses_by_direction_mₑ": {"in the ab plane": 0.45, "along c": 0.39}, "electron_density_of_states_mass_mₑ": 0.42, "effective_density_of_conduction_states_at_300_K_per_cm3": 6.8e+18, "conduction_bottom_at": "Γ", "distance_to_the_next_conduction_band_eV": 0.7, "hole_mass_mₑ": 2.2, "hole_masses_by_direction_mₑ": {"in the ab plane": 1.9, "along c": 3.1}, "hole_density_of_states_mass_mₑ": 2.0, "effective_density_of_valence_states_at_300_K_per_cm3": 7.3e+19, "valence_top_at": "Γ", "distance_to_the_next_valence_band_eV": 0.0}, "structure": {"cell": {"a": 5.859, "c": 14.459}, "sites": [["Ba", "2b", 0, 0, 0.25], ["Ba", "4f", "1/3", "2/3", 0.0891], ["Mg", "2a", 0, 0, 0], ["Sb", "4f", "1/3", "2/3", 0.6512], ["O", "6h", 0.5185, 0.037, 0.25], ["O", "12k", 0.1692, 0.3384, 0.5837]], "relaxed_in": "r²SCAN", "starting_structure": "a measured one from the Crystallography Open Database"}, "ground_state": {"method": "r²SCAN", "program": "dft", "energy_above_hull_meV_per_atom": 0, "magnetic_order": "none"}, "run_times": {"this_property": ["r²SCAN single point with band energies, 5 runs (30 atoms, 32 k-points): from 11 s (bands at 16 k-points) to 51 s (bands at 320 k-points) on 16 vCPUs, summing to 2.7 min.", "r²SCAN single point with band energies (30 atoms, 32 k-points, bands at 10 k-points): 19 s on 4 vCPUs (AMD EPYC).", "BoltzTraP2, band interpolation and Boltzmann transport (30 atoms, 13 bands, 166 irreducible k-points): 10 s on 4 vCPUs (Intel Xeon).", "Together these used 46 vCPU-minutes."]}}